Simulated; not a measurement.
{"formula": "Y12Cu6In", "space_group": "Im-3", "property": "relaxed structure and formation energy", "method": {"name": "r²SCAN", "program": "dft", "known_error": "On alloys and other crystals with few anions or none in our tests, it missed measured formation enthalpies by 0.05 eV per atom and volumes by 1.5% on average. Its competing phases and elements may have used any of our builds. Put on one zero, their energies agreed within 0.13 meV per atom in nine of ten, but about one magnetic run in fifty ended in another state."}, "notes": ["A learned potential took the relaxation's first steps, and DFT finished it. No distortion of lower symmetry was looked for, except any that an order of spins or orbitals brings, so the crystal may be unstable against one.", "The hull is built from a list of measured and predicted phases of these elements, in the same method. Most of those were relaxed by a learned potential and then loosely by DFT, which in a few left the potential's cell as it was.", "In our tests the cohesive energies of 22 transition metals missed by 0.4 eV per atom on average, and a compound carries its elements' errors in proportion.", "The states at the Fermi level are averaged over about 0.1 eV.", "The formation energy is relative to hcp Y (ferromagnetic in r²SCAN, unlike the real metal; the moments lower that metal by about 40 meV per Y atom), fcc Cu and tetragonal In.", "Our list of phases has no other structure of this formula, so none was compared."], "values": {"formation_energy_eV_per_atom": -0.24, "energy_above_hull_meV_per_atom": 0, "cohesive_energy_eV_per_atom": 4.2, "band_gap_eV": 0.0, "states_at_fermi_level_per_eV_per_atom": 0.43, "unenhanced_sommerfeld_coefficient_mJ_per_K2_per_mol_of_atoms": 1.01, "density_g_per_cm3": 5.37, "volume_Å3_per_atom": 25.42, "magnetic_order": "none", "dimensions_of_bonding": 3, "is_polar": false, "nearest_neighbours_Å": {"Cu–Cu": 2.42, "Y–Cu": 2.73, "Y–In": 3.49}, "neighbours": {"Y": "4 Cu (1 at 2.73, 2 at 2.98 and 1 at 3.55 Å), 1 In at 3.49 Å and 9 Y (4 at 3.66, 4 at 3.67 and 1 at 3.72 Å)", "Cu": "1 Cu at 2.42 Å and 8 Y (2 at 2.73, 4 at 2.98 and 2 at 3.55 Å)", "In": "12 Y at 3.49 Å [icosahedron]"}, "lowest_mixture_of_other_formulas": [{"formula": "YCu", "space_group": "Pnma", "share_of_atoms": 0.526, "formation_energy_eV_per_atom": -0.242, "structure_is_from": "the Materials Project"}, {"formula": "Y14Cu3In3", "space_group": "P4_2/nmc", "share_of_atoms": 0.351, "formation_energy_eV_per_atom": -0.303, "structure_is_by_analogy": true}, {"formula": "Y", "share_of_atoms": 0.123}], "energy_above_that_mixture_meV_per_atom": -6}, "structure": {"cell": {"a": 9.885}, "sites": [["Y", "24g", 0, 0.188, 0.2993], ["Cu", "12e", 0.1225, 0, 0.5], ["In", "2a", 0, 0, 0]], "relaxed_in": "r²SCAN", "before_relaxation": {"source": "a calculated one from the Alexandria database", "space_group": "Im-3", "cell": {"a": 9.904}, "sites": [["Y", "24g", 0, 0.1882, 0.2975], ["Cu", "12e", 0.1235, 0, 0.5], ["In", "2a", 0, 0, 0]]}}, "notes_on_the_results": {"notes": ["The relaxed crystal is itself among the listed phases, one from Alexandria.", "No lower state came from starting with parallel spins."]}, "run_times": {"relaxation_and_ground_state": ["The learned potential PET-MAD, first guess at the structure, which DFT may not use (19 atoms): 10 s on 4 vCPUs (AMD EPYC).", "r²SCAN single point, 4 runs (19 atoms): from 11 s (4×4×4 k-mesh, light settings) to 26 s (3×3×3 k-mesh, spin-polarised) on 4 vCPUs (AMD EPYC), summing to 79 s.", "r²SCAN single point (19 atoms, 6×6×6 k-mesh): 10 s on 16 vCPUs (AMD EPYC).", "r²SCAN relaxation (19 atoms, 5×5×5 k-mesh, 4 steps): 11 s on 16 vCPUs (AMD EPYC).", "r²SCAN single point with band energies (19 atoms, 5×5×5 k-mesh, bands at 35 k-points): 10 s on 16 vCPUs (AMD EPYC).", "Together these used 14 vCPU-minutes."]}}